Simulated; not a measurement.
{"formula": "SrCa(CO3)2", "space_group": "Pmc2_1", "property": "band gap under pressure", "method": {"name": "r²SCAN, from cells of slightly less and more volume with the shape and atoms relaxed, at 0 K", "program": "dft", "known_error": "In our tests of r²SCAN on nine mostly stiff crystals without moments, the gap's dE/d ln V was on average 1.0 eV from the measured one and its dE/dP 7 meV per GPa, though a soft crystal's error per GPa can be many times that."}, "notes": ["The remaining notes are on the crystal's structure and ground state.", "The gap in r²SCAN is typically 20 to 30% too narrow, by our tests."], "caution": "Some of these results are doubtful; see the notes after them.", "values": {"gap_slope_with_pressure_meV_per_GPa": 44.2, "gap_slope_with_log_volume_eV": -3.38, "least_direct_gap_slope_with_log_volume_eV": null, "hydrostatic_bulk_modulus_GPa": 76.5}, "structure": {"cell": {"a": 5.246, "b": 6.392, "c": 7.344}, "sites": [["Sr", "2a", 0, 0.1115, 0], ["Ca", "2b", 0.5, 0.4824, 0.2946], ["C", "2a", 0, 0.414, 0.5834], ["C", "2b", 0.5, 0.0384, 0.3222], ["O", "2a", 0, 0.2437, 0.6702], ["O", "2b", 0.5, 0.1503, 0.881], ["O", "4c", 0.211, 0.4922, 0.0409], ["O", "4c", 0.2884, 0.1373, 0.2967]], "relaxed_in": "r²SCAN", "starting_structure": "a calculated one from the Materials Project"}, "ground_state": {"method": "r²SCAN", "program": "dft", "energy_above_hull_meV_per_atom": 3, "band_gap_eV": 5.5, "magnetic_order": "none"}, "notes_on_the_results": {"notes": ["With 2% less and more volume (steps of 0.02 in ln V), and the shape and atoms relaxed, the pressure changes by +1.60 and −1.46 GPa, which is a bulk modulus of 76.5 GPa. Each 1% of volume changes a by 0.31%, b by 0.31% and c by 0.38%.", "The r²SCAN gap changes by +65 meV when squeezed and by −70 meV when stretched, so dE/d ln V is −3.38 eV and dE/dP is 44.2 meV per GPa.", "The least direct gap changes by +53 meV when squeezed and by −61 meV when stretched. Those make no single slope. The squeezed side alone gives a dE/d ln V of −2.66 eV and the stretched side −3.07, and neither counts as a result."]}, "run_times": {"this_property": ["r²SCAN relaxation in a fixed cell, 6 runs (20 atoms, 160 k-points): from 11 s (1 step) to 77 s (6 steps) on 16 vCPUs, summing to 5.0 min.", "r²SCAN single point with band energies, 3 runs (20 atoms): from 7 s (48 k-points, bands at 49 k-points) to 14 s (54 k-points, bands at 49 k-points) on 16 vCPUs, summing to 29 s.", "Together these used 88 vCPU-minutes."]}}